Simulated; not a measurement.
{"formula": "CaSiO3", "space_group": "P-1", "property": "point defect", "of": {"defect": "interstitial Ca"}, "method": {"name": "r²SCAN supercell at one k-point, searched from several starting structures in PBEsol, relaxed in VASP, given its energies by single points in our DFT code, corrected for its size, and set against HSE06's band edges", "program": "VASP 6.6.1 for the supercells' structures, with our DFT code for their energies, our DFT code for the band edges and the permittivity, and pydefect 0.10.1 for the correction", "known_error": "This sort of defect wasn't checked systematically, but donors' levels deeper than 0.1 eV were 0.4 eV from measured ones on average, and anion vacancies' 0.6 eV; formation energies were 0.5 eV off for Schottky and Frenkel pairs, nearly all in halides, and a like calculation of neutral oxygen vacancies was 0.8 eV off. All those tests but the oxygen vacancies' had VASP's energies for the supercells, and not our DFT code's. The cells weren't relaxed again in our DFT code, which would usually change the energies only slightly. A capture's relaxation and emission peak are more sensitive to that."}, "notes": ["Charges from +2 to 0 were calculated, in a supercell of 60 atoms whose images lie 9.5 Å apart. There, at one mean-value k-point, away from Γ, VASP relaxed seven defect structures with PBEsol, and then, with r²SCAN, the best at each charge that the defect held. A relaxation stops, often at its first step in the second functional, once it is predicted to gain under 4 meV more in the first or 8 meV in the second, and that gain is counted. One that runs out of steps may have up to 50 meV left. The size correction (after Kumagai and Oba) uses a static permittivity of 6.8 to 7.3 by axis.", "The remaining notes are on the crystal's structure and ground state.", "The gap in r²SCAN is typically 20 to 30% too narrow, by our tests."], "caution": "Some of these results are doubtful; see the notes after them.", "structure": {"cell": {"a": 7.075, "b": 7.32, "c": 7.925, "alpha": 103.42, "beta": 95.33, "gamma": 90.05}, "sites": [["Ca", "2i", 0.0289, 0.2509, 0.0054], ["Ca", "2i", 0.2602, 0.9235, 0.6996], ["Ca", "2i", 0.2633, 0.4293, 0.7039], ["Si", "2i", 0.2302, 0.5462, 0.3152], ["Si", "2i", 0.2308, 0.1119, 0.3149], ["Si", "2i", 0.4434, 0.7763, 0.103], ["O", "2i", 0.0346, 0.5634, 0.1983], ["O", "2i", 0.0357, 0.036, 0.1963], ["O", "2i", 0.2348, 0.1266, 0.5183], ["O", "2i", 0.2358, 0.6328, 0.5199], ["O", "2i", 0.2724, 0.3208, 0.2801], ["O", "2i", 0.2998, 0.731, 0.9288], ["O", "2i", 0.3298, 0.2267, 0.9021], ["O", "2i", 0.4063, 0.6293, 0.2296], ["O", "2i", 0.4075, 0.9877, 0.2273]], "relaxed_in": "r²SCAN", "starting_structure": "a measured one from the Crystallography Open Database"}, "values": {"host_band_gap_eV": 6.66, "stable_charges": [2, 1, 0], "further_charges_may_be_stable": true, "transition_levels": [{"charges": "+2/+1", "above_valence_band_eV": 5.72, "below_conduction_band_eV": 0.95}, {"charges": "+1/0", "above_valence_band_eV": 5.95, "below_conduction_band_eV": 0.71}], "formation_energy_with_fermi_level_at_valence_band_top_eV": {"+2": -6.03, "+1": -0.32, "0": 5.63}, "formation_energy_with_fermi_level_in_mid_gap_eV": 0.63, "growth_for_these_energies": {"favours_the_defect": "most", "chemical_potentials_from_elements_at_0_K_eV": {"Ca": -2.19}, "in_equilibrium_with": ["elemental Si", "solid Ca₈Si₅O₁₈ from the Materials Project"]}, "opposite_growth": {"chemical_potentials_from_elements_at_0_K_eV": {"Ca": -6.22}, "in_equilibrium_with": ["O₂ gas at 1000 K and 1 bar", "solid SiO₂ from the Materials Project"], "adds_to_formation_energy_eV": 4.03}, "unpaired_electrons": {"+2": 0, "+1": 1, "0": 0}, "capture_of_a_carrier": {"charge_before": 1, "captures": "hole", "zero_phonon_line_eV": 5.72, "relaxation_energy_eV": 1.35, "mean_phonon_energy_meV": null, "huang_rhys_factor": null, "classical_barrier_to_nonradiative_capture_eV": null, "emission_peak_if_radiative_eV": 4.37, "emission_width_at_300_K_eV": 0.73}}, "ground_state": {"method": "r²SCAN", "program": "our DFT code", "energy_above_hull_meV_per_atom": 0, "magnetic_order": "none"}, "notes_on_the_results": {"notes": ["Aligned by the mean electrostatic potential, HSE06's valence-band top lies 0.80 eV below r²SCAN's, and its conduction-band bottom 0.30 eV above r²SCAN's, whose gap is 5.56 eV with the supercell's settings. Unless it is said below, a deep level stays put while those edges move, so its depth changes by that edge's shift.", "The formation energies and levels are from single points in our DFT code with r²SCAN, at the same k-point, on the structures that VASP relaxed: the perfect cell's and the defect's at charges of +2, +1 and 0. The elements' energies are our DFT code's too, as the chemical potentials are. The structures, the spins, the orbitals that decide which states count and the relaxation that follows a capture are VASP's. So are r²SCAN's own gap and band edges above, and the energy by which the perfect crystal traps a carrier, which therefore compares only roughly with the energies here.", "At a charge of +2, it has 6 O at 2.19 to 2.57 Å. At a charge of +1, with one unpaired electron and 38% of the atoms' spin on two Ca, it has 6 O at 2.22 to 2.61 Å. At a charge of 0, it has 6 O at 2.21 to 2.55 Å, and one O atom has moved 0.9 Å away from it.", "From its element at 0 K, whatever else that would form, it costs 2.19 eV less.", "At a charge of +1 the defect can capture a hole from the valence-band top, which frees 5.72 eV. The atoms then move, and give 1.35 eV to phonons, so the emission peaks at 4.37 eV. Of that relaxation, 0.46 eV is the correction for the cell's size, mostly for the ions' polarisation beyond it. The motion and its forces are only those within the cell. By the forces that set off that motion, the phonons' mean energy is 56 meV, and so the Huang–Rhys factor is 24. That makes the band 0.65 eV wide at half its height in the cold, and 0.73 eV at 300 K. The two states' parabolas cross 3.5 eV up, which is the classical barrier to capture without light. Any error in HSE06's gap passes into these energies. The atoms' path between the two charges isn't known, so the phonons' energy, the Huang–Rhys factor and the barrier can't be trusted. The hole is taken from its band's edge, though by this method it first traps itself in this crystal, by 1.13 eV, which would lower the zero-phonon line by as much. In our tests in GaN, this method's emission peaks were 0.15 to 0.9 eV too low.", "No run was made at a negative charge, since the search stops where PBEsol shows no level of the defect's own for more electrons, so such a state isn't ruled out.", "O₂ is taken as no richer than at 1000 K and 1 bar, and all else is at 0 K. With the Fermi level less than 3.02 eV above the valence-band top its energy is below zero, so it would form until it had pushed the Fermi level back.", "The size correction reaches 1.6 eV, so the energy at a charge of +2 is less sure. The charge +1 is stable by only 0.12 eV, which is within this method's error, so it may not be stable at all. Only its likeliest places were calculated, so a lower one may have been missed. Only the nearest neighbours are listed, so longer bonds may be left out. HSE06 often makes so wide a gap too narrow, by a few tenths of an eV or, in the widest, by over 2 eV, so levels may lie further from one edge or both than is given, and one just inside the true gap may be missed. The edges' error also passes into the formation energies of charged states, and of those with a shallow or localised carrier."]}, "run_times": {"this_property": ["Our DFT code, r²SCAN single point, 5 runs: from 11 s (61 atoms, 1 k-point, charged cell) to 24 s (61 atoms, 1 k-point, spin-polarised, charged cell) on 4 vCPUs, summing to 78 s.", "Our DFT code, HSE06 single point with band energies (30 atoms, 18 k-points, bands at 1 k-point): 2.3 min on 16 vCPUs (AMD EPYC).", "Our DFT code, r²SCAN single point with band energies (30 atoms, 48 k-points, bands at 4 k-points): 10 s on 16 vCPUs (AMD EPYC).", "Our DFT code, r²SCAN DFPT Γ-point phonons, permittivity and Born charges with their ground state (30 atoms, 24 k-points, further k-points of its own for the field's response): 79 s on 16 vCPUs (Intel Xeon).", "pydefect, finite-size charge corrections, 9 runs: 2 s each on 4 vCPUs, summing to 18 s.", "Its runs, timed or not, include those on the perfect crystal, and any on an element, but not those behind its hull of competing phases."]}}